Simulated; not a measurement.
{"formula": "Cs2AgBiCl6", "space_group": "Fm-3m", "property": "a calculation that gave no result", "of": "the paramagnet's gap, local moments and mass enhancement, from its d electrons' repulsion", "method": {"name": "DFT+DMFT, starting from the crystal as relaxed in r²SCAN+rVV10", "program": "Quantum ESPRESSO 7.5", "settings": {"double_counting": "following", "bands": "pbesol", "kelvin": 600, "anion_u": true}, "in_general": "Dynamical mean-field theory solves open d shells' density–density repulsion by quantum Monte Carlo, without magnetic order, spin–orbit coupling or correlations between atoms. It starts from DFT, with a fixed U lowering anions' p levels. U is from linear response (±0.5 eV), and J 70% of the atom's. Gaps are mostly within 1 eV of measurement (Fe₂O₃'s is nearly doubled), γ within about threefold. Some Mott insulators stay metallic. This calculation starts from PBEsol's bands. In our tests its gaps on r²SCAN's and PBEsol's bands differed by up to about 0.8 eV, either way. On r²SCAN's its γ was lower in 9 of 10 metals, typically by 15%, and so further below measurement in 8. On r²SCAN's bands over a third of the high-spin oxides of Mn, Fe and Co didn't settle, and so got no values. On PBEsol's, the fluoride MnF₂'s gap is 2 to 4 eV too narrow. Quantum ESPRESSO gives the bands and U. TRIQS gives the orbitals and lattice sums, and w2dynamics the Monte Carlo, which TRIQS repeats. Our own scripts run the loop, fit the self-energy, and derive gaps, masses and γ."}, "notes": ["Its times may leave out other runs that it had begun."], "structure": {"cell": {"a": 10.719}, "sites": [["Cs", "8c", 0.25, 0.25, 0.25], ["Ag", "4a", 0, 0, 0], ["Bi", "4b", 0.5, 0.5, 0.5], ["Cl", "24e", 0.2486, 0, 0]], "relaxed_in": "r²SCAN+rVV10", "starting_structure": "a measured one from the Crystallography Open Database"}, "notes_on_the_results": {"notes": ["In PBEsol without spin, the d shell of Ag has under 0.25 states in the nearest 1.5 eV of the filled bands or of the empty ones. That is this method's cut-off, so it finds no open shell to correlate."]}, "run_times": {"this_calculation": ["Quantum ESPRESSO, PBEsol ground state with its orbital projections (10 atoms): 14 s on 16 vCPUs (Intel Xeon)."]}}